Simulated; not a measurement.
{"formula": "Fr2LiAmBr6", "space_group": "Fm-3m", "property": "Bader charges", "method": {"name": "r²SCAN+rVV10, with Bader's analysis of the density", "program": "our DFT code", "known_error": "In our tests on over 100 crystals, our DFT code's and VASP's mean charges of an element differed by 0.01 e in the median, and by about 0.3 e at most, in perchlorates, where our DFT code's match a calculation with all the electrons."}, "notes": ["A Bader charge is not an oxidation state: in a salt it's usually smaller, and in an alloy it also counts how the atoms share the space.", "Our own script averages the atoms' charges, and gives any maximum of the density on a bond between two like atoms of a non-metal or metalloid to those atoms.", "The values leave out spin–orbit coupling.", "The remaining notes are on the crystal's structure and ground state.", "Nearly all the compounds of Am and Fr from which the hull is built are copies of like elements' compounds, so a missing competing phase is likelier than usual.", "A partly filled 5f shell has several states in r²SCAN, and a calculation can end in one that is up to 0.1 eV per atom above the lowest, with another gap and another ranking of the magnetic orders. In our tests against measurement, r²SCAN bound trivalent americium too weakly, by about 0.8 eV for each Am atom, and tetravalent by 0.4. So it can make americium divalent where it really isn't.", "The ground state's moments on americium are the spins alone, without the orbital moments that spin–orbit coupling brings. In trivalent americium, the usual kind, the orbital moment cancels the spin, so americium may really have no moment.", "r²SCAN puts the filled 5f levels of americium too high and the empty ones too low, so the real gap may be much wider than r²SCAN's, as it was by 1.5 to 2 eV in our tests of three dioxides.", "r²SCAN+rVV10 can choose the wrong magnetic order, or give one to a crystal that really has none."], "caution": "The crystal's structure or ground state is in some doubt; see the notes after the results.", "values": {"mean_charges_e": {"Fr": 0.87, "Li": 0.91, "Am": 1.87, "Br": -0.75}, "mean_basin_volumes_Å3": {"Fr": 43.0, "Li": 3.9, "Am": 20.3, "Br": 39.0}}, "structure": {"cell": {"a": 11.124}, "sites": [["Fr", "8c", 0.25, 0.25, 0.25], ["Li", "4a", 0, 0, 0], ["Am", "4b", 0.5, 0.5, 0.5], ["Br", "24e", 0.2444, 0, 0]], "relaxed_in": "r²SCAN+rVV10", "starting_structure": "a guess, made by putting other elements into another crystal's structure, with its cell estimated from like compounds, by learned potentials and a fit to DFT's volumes"}, "ground_state": {"method": "r²SCAN+rVV10", "program": "our DFT code", "energy_above_hull_meV_per_atom": 0, "magnetic_order": "ferromagnetic", "kind_of_order_is_decided_in_this_method": false}, "notes_on_the_results": {"notes": ["The remaining notes are on the crystal's structure and ground state.", "A distortion to a lower symmetry strains the crystal by up to 0.9% and shifts atoms by up to 0.02 Å, which is averaged out in the structure that is given."]}, "run_times": {"this_property": ["Our DFT code, r²SCAN+rVV10 single point with Bader charges (10 atoms, 5×5×5 k-mesh, spin-polarised): 28 s on 16 vCPUs (Intel Xeon)."]}}